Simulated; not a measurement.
{"what": "The least recoil energy that knocks Cl off a surface, as in sputtering and in the ion step of plasma atomic layer etching", "surface": "bare Cu(110), then modified (added Cl: 1 in the cell, or 1.4 per nm²)", "kick": "It's given to the Cl atom, along the outward normal.", "series": "Other records change the material, its ending, the modifier, its coverage, the kicked atoms or the angle.", "method": "Born–Oppenheimer molecular dynamics in plane-wave PAW DFT, with r²SCAN in VASP, a cutoff of 400 eV and no dipole correction. It has a shifted 2×2 mesh, Gaussian smearing of 0.2 eV, whose free energy it follows, and the PAW files Cl and Cu.", "search": "The kicked atoms are given one common velocity, and the rest start still, at 0 K. Velocity Verlet moves them on VASP's forces, with no thermostat and a time step that keeps each move under about 0.1 Å. As bonds stretch, the electrons are solved again from spin-polarised starts, and a lower state is taken. A trial near the threshold then goes back to about where that state became the lower. The energy that it still gains is added to the outward motion of the kicked atoms and their ligands. A trial ends once the leading atom has turned back, or has come clear, with whatever it carries, by 2.5 Å more than the covalent radii's sum and at least 4 Å, or by 0.8 Å less once it's over the whole slab and pulled by under 0.2 eV/Å. One that does neither in 1.6 ps or 700 steps, or that nears the slab's next image, counts as not leaving. One that is clear counts as leaving if it has energy to spare. That is its kinetic energy along the normal, less the binding that remains and the numerical drift of the total energy, of which a hot molecule, or one with atoms that weren't kicked, is charged only its rise's share. The binding comes from the slab and the fragment calculated apart, each neutral and as it stands. Kicks are tried until one that takes it off and one that doesn't lie within 6%. That assumes that a stronger kick never does less, which can fail where the atom runs into others or can take them with it. Where that seemed likely, a weaker kick was tried too.", "limits": "This is one site and one direction, and counts only the first flight. What leaves is taken to be neutral, and the electrons stay in their lowest state that was found. Their total spin is free to change, which a real flight may be too quick for, and would then cost more. There are no vibrations, which would spread the threshold, and no spin–orbit coupling, which would lower it for a heavy open-shell atom. It isn't the ion energy at which sputtering begins, since an ion passes on only part of its energy, and that has to be turned outwards.", "check_against_measurements": "Three thresholds in r²SCAN were checked against electron-beam damage. A threshold's largest part is the energy to free an atom, which was checked by 24 elements' cohesive energies, without zero-point or spin–orbit terms. In r²SCAN those are a mean of 0.36 eV (6%) off, and the differences between elements 0.51 eV (25%), of which 94% have the right sign. The three thresholds meet the marks that were set beforehand, but those differences miss theirs, of 20%, so a comparison between elemental solids is rough. Its bonds to other elements weren't checked.", "slab": "Cu₆₄Cl, over 72 Å². The slab was cut from the bulk crystal, with 8 atomic layers. The lowest 3 are held at the bulk's places. The modified layer is the lowest, in r²SCAN+rVV10 in our DFT code, of those that learned potentials proposed after 5,987 trial structures. A plasma leaves a layer that is less ordered, and often thicker. Its lattice is r²SCAN+rVV10's, from our DFT code. Its free atoms were relaxed in r²SCAN in VASP, to a largest force of 0.03 eV/Å.", "threshold_in_r²SCAN": {"eV": 3.89, "between_eV": [3.805, 4.014], "found": "where the spare energy vanishes, by interpolation", "the_Cl_leaves_just_above_it_as": "Cl", "ratio_to_the_frozen_removal_energy": 1.04}, "doubts": ["Some of these results are doubtful; see the notes after them."], "the_kicked_atoms": {"about": "In r²SCAN, before the kick. Bonds are judged by distance, up to 1.25 times the covalent radii's sum, but none is counted between a compound's cations, and only one for an H on a non-metal. Bader's charges scatter by about 0.1 e between like atoms.", "kicked_mass_Da": 35.5, "depth_of_the_Cl_under_the_highest_atom_Å": 0.0, "bonds_to_the_rest_Å": {"Cl–Cu": [2.24, 2.24]}, "Bader_charges_e": {"the_kicked_Cl": -0.56, "mean_of_the_atoms_that_hold_it": {"Cu": 0.2}}}, "frozen_removal_energy": {"about": "The energy to take the kicked atoms far away with every atom frozen, theirs and the slab's, as single points on the r²SCAN structure. The slab and the free atoms are each neutral, and each the lowest that a few starting spins led to. The other methods start from r²SCAN's electronic states, and only rVV10 has long-range dispersion. Nothing relaxes, so it's more than a desorption energy.", "eV": {"r²SCAN": 3.73, "r²SCAN+rVV10": 3.86, "PBEsol": 3.91, "RPBE": 3.2}, "the_methods": "agree that it costs energy", "spread_eV": 0.71, "spread_%_of_r²SCAN's": 18.9, "moments_in_r²SCAN_μB": {"free Cl": 1, "the slab that is left": 0.0}}, "trials_in_r²SCAN": [{"kick_eV": 3.805, "outcome": "Cl comes clear, but would fall back", "after_fs": 118, "steps_calculated": 36, "highest_rise_Å": 2.98, "kinetic_energy_along_the_normal_eV": 0.36, "binding_that_remains_eV": 0.53, "spare_eV": -0.08, "drift_of_the_total_energy_%_of_the_kick": -2.2}, {"kick_eV": 4.014, "outcome": "Cl leaves", "after_fs": 104, "steps_calculated": 34, "highest_rise_Å": 2.97, "kinetic_energy_along_the_normal_eV": 0.67, "binding_that_remains_eV": 0.63, "spare_eV": 0.12, "gained_by_changes_of_spin_state_eV": 0.03, "drift_of_the_total_energy_%_of_the_kick": -2.1}, {"kick_eV": 5.516, "outcome": "Cl leaves", "after_fs": 72, "steps_calculated": 34, "highest_rise_Å": 3.02, "kinetic_energy_along_the_normal_eV": 2.13, "binding_that_remains_eV": 0.52, "spare_eV": 1.69, "drift_of_the_total_energy_%_of_the_kick": -1.4}], "the_slowest_flight_that_left": {"about": "In r²SCAN, after the kick of 4.014 eV. The rise, the kinetic energy and the pull are along the normal, for the centre of mass of the kicked atoms with any ligands that hung on them, less any that have broken away. Their moment is that within the PAW spheres, which hold only part of it.", "columns": ["fs", "rise_Å", "kinetic_energy_eV", "the_cell's_potential_energy_eV", "pull_back_eV_per_Å", "moment_μB"], "rows": [[13.04, 0.59, 3.22, 0.77, 1.98, 0.0], [24.44, 1.03, 2.37, 1.59, 1.86, 0.0], [40.91, 1.56, 1.53, 2.38, 1.3, 0.0], [57.68, 2.0, 1.07, 2.83, 0.79, 0.0], [81.7, 2.53, 0.78, 3.11, 0.34, 0.36]], "hardest_pull_eV_per_Å": 2.0, "at_a_rise_of_Å": 0.67, "as_Cl_comes_clear": {"angle_from_the_normal_deg": 0, "kinetic_energy_of_its_sideways_motion_eV": 0.0, "kinetic_energy_of_the_slab_eV": 0.09, "largest_move_of_an_atom_of_the_slab_Å": 0.15}}, "least_energy_of_a_particle_that_could_give_the_kick": {"about": "By the kinematics of one elastic head-on collision, from the r²SCAN threshold. They hold only for one direct hit from behind the atom, as by an electron that has crossed a thin foil, and aren't thresholds for a plasma's ions.", "an_ion_eV": {"He": 10.7, "Ne": 4.2, "Ar": 3.9, "Kr": 4.65, "Xe": 5.81}, "an_electron_keV": 59.4}, "tests_of_the_method": {"The frozen removal energy in r²SCAN on a Γ-centred 3×5 mesh": {"eV": 3.71, "difference_eV": -0.02, "difference_%": -0.6}}, "structure": {"about": "In Å, with atoms counted from 0.", "cell": [[10.07, 0.0, 0.0], [0.0, 7.121, 0.0], [0.0, 0.0, 24.6]], "symbols": ["Cu", "Cu", "Cu", "Cu", "Cu", "Cu", "Cu", "Cu", "Cu", "Cu", "Cu", "Cu", "Cu", "Cu", "Cu", "Cu", "Cu", "Cu", "Cu", "Cu", "Cu", "Cu", "Cu", "Cu", "Cu", "Cu", "Cu", "Cu", "Cu", "Cu", "Cu", "Cu", "Cu", "Cu", "Cu", "Cu", "Cu", "Cu", "Cu", "Cu", "Cu", "Cu", "Cu", "Cu", "Cu", "Cu", "Cu", "Cu", "Cu", "Cu", "Cu", "Cu", "Cu", "Cu", "Cu", "Cu", "Cu", "Cu", "Cu", "Cu", "Cu", "Cu", "Cu", "Cu", "Cl"], "positions": [[1.259, 1.78, 2.0], [1.259, 5.34, 2.0], [3.776, 1.78, 2.0], [3.776, 5.34, 2.0], [6.294, 1.78, 2.0], [6.294, 5.34, 2.0], [8.811, 1.78, 2.0], [8.811, 5.34, 2.0], [2.518, 3.56, 3.259], [2.518, 0.0, 3.259], [5.035, 3.56, 3.259], [5.035, 0.0, 3.259], [7.552, 3.56, 3.259], [7.552, 0.0, 3.259], [0.0, 3.56, 3.259], [0.0, 0.0, 3.259], [3.776, 5.34, 4.518], [3.776, 1.78, 4.518], [6.294, 5.34, 4.518], [6.294, 1.78, 4.518], [8.811, 5.34, 4.518], [8.811, 1.78, 4.518], [1.259, 5.34, 4.518], [1.259, 1.78, 4.518], [5.036, 0.0, 5.783], [5.029, 3.56, 5.798], [7.551, 0.0, 5.783], [7.558, 3.56, 5.799], [0.003, 0.0, 5.802], [0.003, 3.56, 5.806], [2.514, 0.0, 5.802], [2.514, 3.56, 5.806], [6.293, 1.778, 7.078], [6.293, 5.342, 7.078], [8.813, 1.781, 7.075], [8.813, 5.34, 7.075], [1.258, 1.787, 7.086], [1.258, 5.333, 7.086], [3.773, 1.781, 7.075], [3.773, 5.34, 7.075], [7.55, 3.56, 8.331], [7.554, 0.0, 8.326], [-0.006, 3.56, 8.381], [-0.006, 0.0, 8.338], [2.522, 3.56, 8.381], [2.521, 0.0, 8.338], [5.036, 3.56, 8.331], [5.031, 0.0, 8.326], [8.809, 5.334, 9.659], [8.809, 1.787, 9.659], [1.258, 5.344, 9.634], [1.258, 1.777, 9.634], [3.777, 5.334, 9.659], [3.777, 1.786, 9.659], [6.293, 5.35, 9.652], [6.293, 1.771, 9.652], [-0.002, 0.0, 10.796], [-0.038, 3.56, 10.911], [2.519, 0.0, 10.796], [2.553, 3.56, 10.912], [5.032, 0.0, 10.799], [5.053, 3.56, 10.795], [7.554, 0.0, 10.798], [7.531, 3.56, 10.795], [1.257, 3.558, 12.739]], "held_atoms": [0, 1, 2, 3, 4, 5, 6, 7, 8, 9, 10, 11, 12, 13, 14, 15, 16, 17, 18, 19, 20, 21, 22, 23], "kicked_atoms": [64], "direction_of_the_kick": [0, 0, 1], "moves_of_over_0.2_Å_by_the_end_of_the_trial_at_4.014_eV": {"Cl 64": [0.0, 0.0, 2.97]}}, "notes_on_the_results": {"doubts": ["At 4.014 eV much binding remained where the trajectory stopped, 0.63 eV (16% of the kick). That usually means that the fragment still shares charge with the slab, which r²SCAN exaggerates. Any further loss to the slab is neglected."]}, "run_times": ["r²SCAN relaxation in VASP (65 atoms): 1,791 s on 32 vCPUs (AMD EPYC).", "single point in VASP (r²SCAN), 7 runs (64 to 65 atoms): 228 to 1,498 s each on 32 vCPUs (AMD EPYC, Intel Xeon).", "single points of a free atom or molecule in VASP, in several spin states (r²SCAN) (1 atoms): 31 s on 16 vCPUs (AMD EPYC).", "a leg of a r²SCAN trajectory in VASP, 5 runs (65 atoms): 1,596 to 6,531 s each on 32 vCPUs (AMD EPYC).", "single points in VASP (r²SCAN, r²SCAN+rVV10, PBEsol, RPBE), 2 runs (64 to 65 atoms): 434 to 503 s each on 32 vCPUs (AMD EPYC, Intel Xeon).", "single points of a free atom or molecule in VASP, in several spin states (r²SCAN, r²SCAN+rVV10, PBEsol, RPBE) (1 atoms): 41 s on 16 vCPUs (AMD EPYC).", "r²SCAN single point in VASP, with Bader's charges by critic2 (65 atoms): 198 s on 32 vCPUs (Intel Xeon)."]}